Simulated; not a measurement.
{"formula": "ZnGa2Te4", "space_group": "I-4", "property": "self-trapping of a carrier as a small polaron", "of": {"carrier": "hole"}, "method": {"name": "r²SCAN+rVV10 supercell at one k-point, searched from several distortions in PBEsol, with the carrier's self-interaction avoided by taking its energy from an orbital of the distorted, neutral cell and its forces from a run with a twentieth of it", "program": "VASP 6.6.1, with our DFT code for the permittivities", "known_error": "In 34 cases in oxides and halides, of which only three were free holes, it agreed with measurement on whether a carrier traps itself."}, "notes": ["A starting distortion around a single atom was calculated for Te, and for no other element.", "The values leave out spin–orbit coupling.", "The remaining notes are on the crystal's structure and ground state.", "The gap in r²SCAN+rVV10 is typically 20 to 30% too narrow, by our tests.", "With spin–orbit coupling a gap in r²SCAN+rVV10 is usually too narrow, so it needn't be nearer the real one than the gap without."], "structure": {"cell": {"a": 5.971, "c": 11.811}, "sites": [["Zn", "2a", 0, 0, 0], ["Ga", "2b", 0, 0, 0.5], ["Ga", "2c", 0, 0.5, 0.25], ["Te", "8g", 0.2327, 0.2645, 0.6335]], "relaxed_in": "r²SCAN+rVV10", "starting_structure": "a calculated one from the Materials Project"}, "values": {"trapping_energy_eV": 0.0}, "ground_state": {"method": "r²SCAN+rVV10", "program": "our DFT code", "energy_above_hull_meV_per_atom": 0, "magnetic_order": "none"}, "notes_on_the_results": {"notes": ["The supercell has 56 atoms, and its images lie 11.9 Å apart. In that cell, at one mean-value k-point, away from Γ, VASP relaxed four starting distortions with PBEsol, in which none bound the hole, and then the likeliest of them with r²SCAN+rVV10. In r²SCAN+rVV10, at that k-point, the undistorted cell's highest filled orbital is 86% on Te, 8% on Ga and 6% on Zn, counting only what lies within spheres about the atoms.", "No self-trapped hole was found. From the likeliest starting structure it spread too far to count as localised in both functionals, even when the forces that it exerts on the atoms were artificially increased. So the trapping energy is given as 0. A large polaron, wider than the cell, isn't ruled out."]}, "run_times": {"this_property": ["Our DFT code, r²SCAN single point, 2 runs (7 atoms): 6 s (4×4×4 k-mesh) and 13 s (200 k-points) on 4 vCPUs.", "Our DFT code, r²SCAN single point with band energies, 2 runs (7 atoms, 4×4×4 k-mesh): 8 s (bands at 27 k-points) and 18 s (bands at 62 k-points) on 4 vCPUs.", "Our DFT code, r²SCAN DFPT Γ-point phonons, permittivity and Born charges with their ground state (7 atoms, 75 k-points, 7×7×7 k-mesh for the density and further k-points of its own for the field's response): 65 s on 16 vCPUs (AMD EPYC)."]}}